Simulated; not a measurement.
{"formula": "LuNi2", "space_group": "Fd-3m", "property": "pair of antisites", "of": {"defect": "Lu and Ni on each other's sites", "charge": 0}, "method": {"name": "r²SCAN supercell, relaxed in a fixed cell", "program": "dft", "known_error": "It wasn't checked against measurement; in our tests larger cells changed it by up to 0.52 eV, and may change it by more where the two atoms aren't neighbours or leave their sites."}, "notes": ["Two nearby atoms of unlike elements, from among Lu and Ni, were exchanged in a supercell of 48 atoms that repeats every 9.9 Å, and all atoms were relaxed in the fixed cell."], "caution": "The crystal's structure or ground state is in some doubt; see the notes after the results.", "values": {"energy_to_exchange_two_nearby_atoms_eV": 2.57}, "structure": {"origin_choice": 2, "cell": {"a": 7.002}, "sites": [["Lu", "8a", 0.125, 0.125, 0.125], ["Ni", "16d", 0.5, 0.5, 0.5]], "relaxed_in": "r²SCAN", "starting_structure": "a measured one from the Crystallography Open Database"}, "ground_state": {"method": "r²SCAN", "program": "dft", "energy_above_hull_meV_per_atom": 0, "magnetic_order": "none"}, "notes_on_the_results": {"notes": ["The pair is Lu–Ni (2.90 Å), whose exchange takes 2.57 eV.", "The mean distance to the atoms that were nearest to each site goes from 2.94 to 2.90 Å with Ni on Lu's site (5 Lu and 11 Ni, which end at 2.63 to 3.15 Å) and from 2.48 to 2.56 Å with Lu on Ni's site (6 Ni). Those atoms are each site's nearest before the swap, and needn't be so afterwards. The only distance that shortens by 0.4 Å or more, to under 3.6 Å, is Lu–Ni, from 3.03 to 2.63 Å.", "A learned potential (PET-OMat) gave DFT its first guess, and found no other low minimum by pushing the atoms around this pair, leaving aside any in which it goes back.", "The remaining notes are on the crystal's structure and ground state.", "Learned potentials relaxed some other structures of this formula and put them higher, and DFT didn't calculate them, so one may still be lower."]}, "run_times": {"this_property": ["The learned potential PET-OMat, relaxations of a supercell with an antisite pair (48 atoms, 1 defect position): 21 s on 16 vCPUs (Intel Xeon).", "r²SCAN relaxation in a fixed cell, 2 runs (48 atoms, 3×3×3 k-mesh, 4 steps): 77 s to 2.6 min each on 16 vCPUs (Intel Xeon).", "r²SCAN single point, 3 runs (48 atoms): from 2.6 min (3×3×3 k-mesh, spin-polarised) to 3.5 min (6×6×6 k-mesh) on 16 vCPUs (Intel Xeon), summing to 8.8 min.", "r²SCAN single point, 2 runs (6 atoms): 5 s (6×6×6 k-mesh) and 15 s (12×12×12 k-mesh) on 4 vCPUs (Intel Xeon).", "Together these used 3.5 vCPU-hours.", "Its runs, timed or not, include those on the perfect crystal."]}}